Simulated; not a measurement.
{"formula": "YBiOSe2", "space_group": "P4/nmm", "property": "refractive index and optical absorption", "method": {"name": "r²SCAN with spin–orbit coupling, by independent particles, with the shift that would give HSE06's gap without the coupling, and without excitons, local fields or phonons", "program": "dft", "known_error": "In our tests it missed 15 measured gaps of compounds of Tl, Pb or Bi by 0.4 eV on average, mostly too low, and eight refractive indices were 4% too high."}, "notes": ["Each transition is smeared by 0.1 eV, which limits how well an onset is placed.", "Local fields would lower the index and the absorption most for light polarised perpendicular to its layers. In our tests on four layered semiconductors, that index less the one within the layers was 0.2 to 0.6 too high, so a large birefringence may be half the real one, and a small one many times too small or of the wrong sign.", "The remaining notes are on the crystal's structure and ground state.", "The ground state's two gaps alone don't show whether spin–orbit coupling has inverted the bands.", "Without spin–orbit coupling, the gap in r²SCAN+rVV10 of a compound of Pb, Bi or Po can be far wider than the real one, as it is in PbTe and Bi₂Te₃.", "With spin–orbit coupling a gap in r²SCAN+rVV10 is usually too narrow, unless the bands are inverted, so it needn't be nearer the real one than the gap without."], "structure": {"origin_choice": 2, "cell": {"a": 3.99, "c": 14.658}, "sites": [["Y", "2c", 0.25, 0.25, 0.0733], ["Bi", "2c", 0.25, 0.25, 0.6404], ["O", "2a", 0.75, 0.25, 0], ["Se", "2c", 0.25, 0.25, 0.4014], ["Se", "2c", 0.25, 0.25, 0.8208]], "relaxed_in": "r²SCAN+rVV10", "starting_structure": "a calculated one from the Alexandria database"}, "values": {"refractive_index_at_long_wavelengths": 4.58, "electronic_permittivity": 22.2, "refractive_index_at_589_nm": 2.8, "refractive_index_at_589_nm_by_polarisation": {"across c": 2.52, "along c": 3.37}, "birefringence_at_long_wavelengths": 2.334, "birefringence_at_589_nm": 0.852, "abbe_number": null, "onset_of_direct_absorption_at_1_per_μm_eV": 0.46, "onset_above_band_gap_eV": 0.02, "onset_of_direct_absorption_at_10_per_μm_eV": 1.17, "direct_absorption_at_589_nm_per_μm": 56, "efficiency_of_an_ideal_solar_cell_0.5_μm_thick_by_direct_absorption_percent": 11.6}, "ground_state": {"method": "r²SCAN+rVV10", "program": "dft", "energy_above_hull_meV_per_atom": 56, "magnetic_order": "none"}, "notes_on_the_results": {"notes": ["Every transition is moved up by 0.13 eV, which without the coupling would make the least direct gap 1.04 eV, as in HSE06. The coupling narrows r²SCAN's least direct gap by 0.58 eV, to 0.33 eV, which the shift makes 0.46 eV. It narrows r²SCAN's band gap by 0.57 eV, and the same change turns the 1.01 eV in HSE06 into 0.44 eV.", "Some polarisation reaches 1 per μm at 0.46 eV, and at 1.21 eV all of them do, a spread of 0.75 eV. By axis, it is first reached at 0.46 eV across c and 1.21 eV along c.", "Up to 7 eV, the mean ε₂, smoothed by 0.1 eV, has peaks of 11 at 0.5 eV, 23 at 1.7 eV and 8.5 at 4.3 eV.", "Light of 589 nm lies above the direct gap, so the index there is the real part of a complex one, which we haven't tested and which can change fast with the wavelength. The mean index doesn't rise from 656 nm to 486, where it is 3.58 and 2.43, so it has no Abbe number.", "The mean indices, the absorption, its onsets and the efficiency are from n and k averaged over the three principal polarisations, whose permittivities are the eigenvalues of the complex tensor. The electronic permittivity is the mean of those eigenvalues in the static limit, and so needn't be the mean index squared. At 589 nm the three polarisations have indices of 2.52, 2.52 and 3.37, and coefficients 4πk/λ of 81, 81 and 7.3 per μm. Where the polarisations differ much, a real film or powder can be far from their mean, depending on its grains' size and orientation. Strong transitions at lower photon energies push at least one polarisation's ε₁ near or below zero there. Local fields and those transitions' lifetimes would move and weaken that resonance, so the values at this wavelength are only rough.", "Sunlight (AM1.5G) offers 66.8 mA/cm² above the band gap of 0.44 eV, of which a film 500 nm thick on a mirror, with no reflection at its front, absorbs 66.8. With only the radiative loss of a perfect absorber with that gap, a film's efficiency would be 11.6%.", "Without the coupling, by the same functional and shift, absorption would reach 1 per μm at 1.04 eV, which is 0.03 eV above its band gap of 1.01 eV; the spread between polarisations would be 0.56 eV; at 589 nm the absorption would be 63 per μm and the index 4.16; a film's efficiency would be 30.0%."]}, "run_times": {"this_property": ["r²SCAN single point, 2 runs (10 atoms): 7 s (36 k-points) and 12 s (196 k-points) on 4 vCPUs (AMD EPYC).", "r²SCAN single point with band energies, 4 runs (10 atoms, 128 k-points): from 12 s (bands at 25 k-points) to 22 s (bands at 80 k-points) on 4 vCPUs (AMD EPYC), summing to 63 s.", "HSE06 single point with band energies (10 atoms, 98 k-points, bands at 6 k-points): 39 s on 16 vCPUs (AMD EPYC).", "r²SCAN+SOC single point with band energies (10 atoms, 64 k-points, with a search for the band edges over many further k-points): 15 s on 16 vCPUs (AMD EPYC).", "r²SCAN+SOC ground state and band symmetries (10 atoms, 128 k-points): 46 s on 16 vCPUs (AMD EPYC).", "r²SCAN+SOC single point with independent-particle optics (10 atoms, 200 k-points, 5,400-point k-mesh for the optics, 108 empty bands): 19 min on 32 vCPUs (AMD EPYC).", "r²SCAN single point with independent-particle optics (10 atoms, 200 k-points, 5,400-point k-mesh for the optics, 54 empty bands): 2.4 min on 16 vCPUs (AMD EPYC).", "r²SCAN single point with independent-particle optics (10 atoms, 243 k-points, 54 empty bands, k·p interpolation between the k-points): 5.2 min on 4 vCPUs (AMD EPYC).", "Together these used 12 vCPU-hours."]}}